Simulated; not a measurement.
{"formula": "Dy4O4(BO3)Cl", "space_group": "P2_1/c", "property": "orbital make-up of the electronic states", "method": {"name": "r²SCAN, with Löwdin's projections of the states", "program": "our DFT code", "known_error": "In our tests on 61 crystals, our DFT code and VASP agreed within 0.05 eV on a centre and 1 point on a share nine times in ten, but another choice of orbitals often changes a share by 10 to 60% of itself, and typically moves a centre by 0.1 eV, or by 0.3 for an early metal's d and 0.7 for a metal's p."}, "notes": ["Our DFT code projects the states on free atoms' orbitals, made orthogonal by Löwdin's method, and our own script averages over energy, so counts and shares are approximate.", "A shell's centre is the mean energy of the middle 80% of its filled states, over all its element's atoms, and its marks are the means around their 10% and 90% points. Its count includes its share of the bonds, so a formally empty shell has one too.", "What a shell has below the lowest energy that is counted, as in the 2s bands of N, O and F, is left out, so its count can be short.", "Energies are from the valence-band top, and states are counted down to −12 eV. A shell may have gaps between its marks, so its centre is a mean and needn't be a level. Weight in a distant band can pull a mark far out, and the centre too.", "The shares of the highest filled and the lowest empty state are means over any states that are degenerate with them. Those within 0.3 eV can differ, since a flatter band nearby can outweigh that state.", "The rest of the states lies in shells that aren't named, such as most elements' outer s, or in no orbital, as between the atoms. Most metals' empty p shells aren't projected on, so their neighbours' counts and shares take in part of that weight.", "The d shell of Dy is wide enough to take in part of the neighbours' states, so its weight in the filled states can be too high.", "The remaining notes are on the crystal's structure and ground state.", "Dy is calculated as trivalent, with its 4f electrons held in the core, so their moment and levels are left out. Its PAW file is pslibrary's, regenerated with an added f projector that was set by agreement with VASP.", "The gap in r²SCAN is usually too narrow, but the 4f levels that are left out, above all Pr's and Tb's, can really lie inside a wide gap, and make the real one narrower still."], "structure": {"cell": {"a": 8.575, "b": 8.002, "c": 12.219, "beta": 120.12}, "sites": [["Dy", "4e", 0.0711, 0.1396, 0.4202], ["Dy", "4e", 0.0754, 0.6172, 0.4087], ["Dy", "4e", 0.2977, 0.1244, 0.7793], ["Dy", "4e", 0.3193, 0.6141, 0.7801], ["B", "4e", 0.3686, 0.1314, 0.0866], ["O", "4e", 0.0395, 0.1222, 0.5971], ["O", "4e", 0.0738, 0.6212, 0.5928], ["O", "4e", 0.1796, 0.1175, 0.2826], ["O", "4e", 0.19, 0.6376, 0.2738], ["O", "4e", 0.2743, 0.1104, 0.9575], ["O", "4e", 0.3835, 0.2099, 0.6332], ["O", "4e", 0.4364, 0.502, 0.6662], ["Cl", "4e", 0.3836, 0.6515, 0.0328]], "relaxed_in": "r²SCAN", "starting_structure": "a calculated one from the Materials Project"}, "values": {"filled_shells": {"Dy 5d": {"electrons_per_atom": 1.2, "centre_eV": -2.28, "lower_mark_eV": -4.3, "upper_mark_eV": -0.9}, "B 2p": {"electrons_per_atom": 1.0, "centre_eV": -4.61, "lower_mark_eV": -5.1, "upper_mark_eV": -3.5}, "O 2p": {"electrons_per_atom": 4.9, "centre_eV": -1.91, "lower_mark_eV": -4.7, "upper_mark_eV": -0.4}, "Cl 3p": {"electrons_per_atom": 5.5, "centre_eV": -2.06, "lower_mark_eV": -3.1, "upper_mark_eV": -0.8}}, "shares_within_0.3_eV_of_the_valence_band_top_percent": {"O 2p": 91, "Cl 3p": 4, "Dy 5d": 3, "the rest": 2}, "shares_within_0.3_eV_of_the_conduction_band_bottom_percent": {"Dy 5d": 74, "O 2p": 16, "B 2p": 3, "the rest": 6}, "shares_of_the_highest_filled_state_percent": {"O 2p": 89, "Cl 3p": 7, "Dy 5d": 2, "the rest": 2}, "shares_of_the_lowest_empty_state_percent": {"Dy 5d": 76, "O 2p": 15, "B 2p": 3, "the rest": 7}}, "ground_state": {"method": "r²SCAN", "program": "our DFT code", "energy_above_hull_meV_per_atom": 0, "magnetic_order_without_4f_moments": "none"}, "run_times": {"this_property": ["Our DFT code, r²SCAN single point with density of states (52 atoms, 3×3×3 k-mesh, 294-point k-mesh for the density of states): 3.3 min on 16 vCPUs (AMD EPYC)."]}}